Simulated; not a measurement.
{"formula": "ThOSe", "space_group": "P4/nmm", "property": "relaxed structure and ground state", "method": {"name": "PBEsol", "program": "VASP 6.6.1", "in_general": "The crystal is relaxed with density functional theory in VASP, a plane-wave PAW code, using PBEsol, a GGA functional, with spin. DFT starts from a learned potential's guess (PET-MAD or PET-OMat) where that lies near the starting structure, and from the starting structure too where the guess goes far. A few collinear magnetic orders are tried wherever a moment survives, and the relaxation keeps the starting symmetry unless such an order lowers it. All this is at 0 K, for perfectly ordered crystals, without zero-point energy, spin–orbit coupling, a Hubbard U or long-range dispersion forces. VASP gives the energies, forces and stresses, and our own optimiser moves the atoms and the cell, with the stress corrected for the finite cutoff."}, "notes": ["Thorium has no stable isotope, so this crystal is radioactive."], "structure": {"origin_choice": 2, "cell": {"a": 4, "c": 6.993}, "sites": [["Th", "2c", 0.25, 0.25, 0.1884], ["O", "2a", 0.75, 0.25, 0], ["Se", "2c", 0.25, 0.25, 0.6356]], "relaxed_in": "PBEsol", "starting_structure": "a measured one from the Crystallography Open Database", "before_relaxation": {"space_group": "P4/nmm", "origin_choice": 2, "cell": {"a": 4.018, "c": 7.02}, "sites": [["Th", "2c", 0.25, 0.25, 0.1896], ["O", "2a", 0.75, 0.25, 0], ["Se", "2c", 0.25, 0.25, 0.6367]]}}, "values": {"volume_Å3_per_atom": 18.64, "density_g_per_cm3": 9.71, "formation_energy_eV_per_atom": -2.974, "band_gap_eV": 0.59, "least_direct_gap_eV": 0.59, "magnetic_order": "none"}, "measured": ["Measured at 100 K: a = 4.018 Å and c = 7.020 Å (Koscielski et al., Inorganic Chemistry, 2012; COD 4329800). The relaxed volume is 1.3% smaller. In the measured cell, the relaxed fractional coordinates put every atom within 0.01 Å of its measured place."], "notes_on_the_results": {"notes": ["Relaxed ThOSe: space group P4/nmm, 6 atoms in the primitive cell, 18.64 Å³ per atom, 9.71 g/cm³", "Neighbours: Th has 4 O at 2.39 Å and 5 Se (4 at 3.08 and 1 at 3.13 Å) [1 more Se at 3.87 Å]. O has 4 Th at 2.39 Å. Se has 5 Th (4 at 3.08 and 1 at 3.13 Å). The shortest Th–Th distance is 3.87 Å.", "Formation energy: −2.974 eV per atom, from fcc Th (space group Fm-3m), O₂ molecules and trigonal Se (space group P3_121).", "Magnetism: no moments survive from a start with parallel spins.", "Band gap (PBEsol): 0.59 eV, direct, at Γ."]}, "run_times": {"this_calculation": ["VASP, PBEsol single point, 3 runs (6 atoms): from 19 s (192 k-points) to 31 s (75 k-points, spin-polarised, light settings) on 16 vCPUs, summing to 77 s.", "The learned potential PET-OMat, finite-difference Hessian to precondition DFT's relaxation (6 atoms): 9 s on 4 vCPUs (AMD EPYC).", "VASP, PBEsol relaxation (6 atoms, 96 k-points, 5 steps): 54 s on 16 vCPUs (AMD EPYC).", "VASP, PBEsol single point with band energies (6 atoms, 192 k-points, bands at 126 k-points): 53 s on 16 vCPUs (AMD EPYC).", "Together these used 50 vCPU-minutes."]}}